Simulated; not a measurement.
{"material": "amorphous Dy₀.₉Al₀.₁O₁.₅ on GaN", "family": "amorphous insulators on GaN and silicon carbide", "design": {"channel": "GaN", "host": "Dy", "guest": "Al", "share": 0.1, "nitrogen": 0}, "what": "one periodic stack of amorphous Dy₀.₉Al₀.₁O₁.₅ and GaN(0001), with two interfaces", "formula": "Al4Dy38Ga120H18N120O72", "method": "Quenched from the melt with the learned potential PET-MAD, and partly relaxed in r²SCAN (our DFT code) with the channel's inner planes held. The barriers use this stack's line-up, HSE06 edges for the channel, and dielectric-dependent PBE0 edges for the vibrating glass. The channel is two mirrored halves, whose backs are capped with hydrogen and face each other across a gap.", "check_against_measurements": {"summary": "Barriers for holes were compared with 18 photoemission values from three groups, mostly of simple oxides on GaN. A change of insulator within one group's values was 0.63 eV off, against 1.03 eV for predicting no change, but among the metal oxides alone it was hardly better than predicting no change. Barriers for electrons failed the same check (1.6 eV off, no better than no change), and oxynitrides, the interface's own dipole and the other properties are unchecked.", "properties": {"barrier for holes": {"bar": "missed, with an error in a change of 0.63 eV, where 0.5 was allowed and predicting no change gives 1.03", "least_change_taken_as_resolved": "0.65 eV"}}, "failed": {"barrier for electrons": "an error in a change of 1.63 eV, against a bar of 0.50 and 1.60 for predicting no change"}}, "known_limit": "Against 12 measured cases on GaN and SiC, ten of this method's conduction edges were within about 0.8 eV, as often high as low. MgO's was about 3 eV too low, and that of an oxide of Al and Ti 1.5 eV too high. So a change in the barrier for electrons between insulators was no better than predicting none. Where our DFT code holds a lanthanide's 4f shell in the core, it uses pslibrary's PAW files with an added f projector. That projector was set by agreement with VASP, so a repeat in VASP isn't wholly independent.", "caveats": ["The learned potential treated Dy as Y. DFT has Dy with its 4f shell in the core, so the edges leave out any 4f levels.", "By our own rule, a cell is partly crystallised if its cations' strongest Bragg peak is over half a perfect crystal's. Glassy ones have 0.15 to 0.4 of it, and some lie between.", "The hybrid's gaps of these glasses can miss those of real films by about 2 eV either way. Silica's is 9.9 eV against a measured 8.9 (Afanas'ev and Stesmans, 2000), and MgO's barriers on GaN are 2.3 eV for holes and 0.1 for electrons, against a measured 1.2 and 2.8 (Supardan and colleagues, 2019)."], "quench_ps": 13.8, "partly_crystallised": false, "strongest_bragg_peak_of_the_cations": 0.383, "barriers_ev": {"electrons": 0.903, "holes": 1.537}, "r2scan_gap_at_one_k_point_ev": 2.3, "largest_force_left_ev_angstrom": 0.119, "structure_from_learned_potential": {"lattice_angstrom": [[9.567, 5.524, 0.0], [-9.567, 5.524, 0.0], [0.0, 0.0, 45.624]], "sites_fractional": [["Ga", 0.006, 0.5039, 0.6155], ["Ga", 0.1727, 0.8365, 0.6147], ["Ga", 0.0038, 0.0027, 0.612], ["Ga", 0.1638, 0.3311, 0.6122], ["Ga", 0.3383, 0.6637, 0.6153], ["Ga", 0.3353, 0.1784, 0.6134], ["Ga", 0.5101, 0.5048, 0.6126], ["Ga", 0.6694, 0.8398, 0.6152], ["Ga", 0.4974, 0.0048, 0.6199], ["Ga", 0.6648, 0.33, 0.6172], ["Ga", 0.8349, 0.6708, 0.6151], ["Ga", 0.8316, 0.1704, 0.612], ["N", 0.1723, 0.6687, 0.6011], ["N", 0.3359, 0.0071, 0.6019], ["N", 0.166, 0.1674, 0.5985], ["N", 0.3371, 0.4979, 0.6002], ["N", 0.501, 0.8388, 0.603], ["N", 0.508, 0.338, 0.5997], ["N", 0.6731, 0.6764, 0.6002], ["N", 0.835, 0.0032, 0.5999], ["N", 0.6616, 0.1646, 0.6012], ["N", 0.8346, 0.501, 0.6028], ["N", 0.0037, 0.8337, 0.6008], ["N", 0.9989, 0.337, 0.5997], ["Ga", 0.1673, 0.6666, 0.5584], ["Ga", 0.3346, 0.001, 0.5588], ["Ga", 0.1669, 0.1667, 0.5568], ["Ga", 0.3341, 0.5002, 0.5577], ["Ga", 0.5002, 0.835, 0.5592], ["Ga", 0.5017, 0.3338, 0.5576], ["Ga", 0.6681, 0.6685, 0.5577], ["Ga", 0.8331, 1.0, 0.5575], ["Ga", 0.6644, 0.166, 0.5585], ["Ga", 0.8329, 0.4994, 0.5591], ["Ga", 0.0006, 0.8327, 0.558], ["Ga", 0.9997, 0.3342, 0.5573], ["N", 0.0, 0.5, 0.544], ["N", 0.1667, 0.8333, 0.544], ["N", 0.0, 0.0, 0.544], ["N", 0.1667, 0.3333, 0.544], ["N", 0.3333, 0.6667, 0.544], ["N", 0.3333, 0.1667, 0.544], ["N", 0.5, 0.5, 0.544], ["N", 0.6667, 0.8333, 0.544], ["N", 0.5, 0.0, 0.544], ["N", 0.6667, 0.3333, 0.544], ["N", 0.8333, 0.6667, 0.544], ["N", 0.8333, 0.1667, 0.544], ["Ga", 0.0, 0.5, 0.5011], ["Ga", 0.1667, 0.8333, 0.5011], ["Ga", 0.0, 0.0, 0.5011], ["Ga", 0.1667, 0.3333, 0.5011], ["Ga", 0.3333, 0.6667, 0.5011], ["Ga", 0.3333, 0.1667, 0.5011], ["Ga", 0.5, 0.5, 0.5011], ["Ga", 0.6667, 0.8333, 0.5011], ["Ga", 0.5, 0.0, 0.5011], ["Ga", 0.6667, 0.3333, 0.5011], ["Ga", 0.8333, 0.6667, 0.5011], ["Ga", 0.8333, 0.1667, 0.5011], ["N", 0.1667, 0.6667, 0.4871], ["N", 0.3333, 1.0, 0.4871], ["N", 0.1667, 0.1667, 0.4871], ["N", 0.3333, 0.5, 0.4871], ["N", 0.5, 0.8333, 0.4871], ["N", 0.5, 0.3333, 0.4871], ["N", 0.6667, 0.6667, 0.4871], ["N", 0.8333, 1.0, 0.4871], ["N", 0.6667, 0.1667, 0.4871], ["N", 0.8333, 0.5, 0.4871], ["N", 0.0, 0.8333, 0.4871], ["N", 1.0, 0.3333, 0.4871], ["Ga", 0.1667, 0.6667, 0.4442], ["Ga", 0.3333, 1.0, 0.4442], ["Ga", 0.1667, 0.1667, 0.4442], ["Ga", 0.3333, 0.5, 0.4442], ["Ga", 0.5, 0.8333, 0.4442], ["Ga", 0.5, 0.3333, 0.4442], ["Ga", 0.6667, 0.6667, 0.4442], ["Ga", 0.8333, 1.0, 0.4442], ["Ga", 0.6667, 0.1667, 0.4442], ["Ga", 0.8333, 0.5, 0.4442], ["Ga", 0.0, 0.8333, 0.4442], ["Ga", 1.0, 0.3333, 0.4442], ["N", 0.0, 0.5, 0.4302], ["N", 0.1667, 0.8333, 0.4302], ["N", 0.0, 0.0, 0.4302], ["N", 0.1667, 0.3333, 0.4302], ["N", 0.3333, 0.6667, 0.4302], ["N", 0.3333, 0.1667, 0.4302], ["N", 0.5, 0.5, 0.4302], ["N", 0.6667, 0.8333, 0.4302], ["N", 0.5, 0.0, 0.4302], ["N", 0.6667, 0.3333, 0.4302], ["N", 0.8333, 0.6667, 0.4302], ["N", 0.8333, 0.1667, 0.4302], ["Ga", 0.0, 0.5, 0.3873], ["Ga", 0.1667, 0.8333, 0.3873], ["Ga", 0.0, 0.0, 0.3873], ["Ga", 0.1667, 0.3333, 0.3873], ["Ga", 0.3333, 0.6667, 0.3873], ["Ga", 0.3333, 0.1667, 0.3873], ["Ga", 0.5, 0.5, 0.3873], ["Ga", 0.6667, 0.8333, 0.3873], ["Ga", 0.5, 0.0, 0.3873], ["Ga", 0.6667, 0.3333, 0.3873], ["Ga", 0.8333, 0.6667, 0.3873], ["Ga", 0.8333, 0.1667, 0.3873], ["N", 0.1667, 0.6667, 0.3732], ["N", 0.3333, 1.0, 0.3732], ["N", 0.1667, 0.1667, 0.3732], ["N", 0.3333, 0.5, 0.3732], ["N", 0.5, 0.8333, 0.3732], ["N", 0.5, 0.3333, 0.3732], ["N", 0.6667, 0.6667, 0.3732], ["N", 0.8333, 1.0, 0.3732], ["N", 0.6667, 0.1667, 0.3732], ["N", 0.8333, 0.5, 0.3732], ["N", 0.0, 0.8333, 0.3732], ["N", 1.0, 0.3333, 0.3732], ["H", 0.3333, 1.0, 0.3509], ["H", 0.1667, 0.1667, 0.3509], ["H", 0.3333, 0.5, 0.3509], ["H", 0.5, 0.8333, 0.3509], ["H", 0.6667, 0.6667, 0.3509], ["H", 0.6667, 0.1667, 0.3509], ["H", 0.8333, 0.5, 0.3509], ["H", 0.0, 0.8333, 0.3509], ["H", 1.0, 0.3333, 0.3509], ["Ga", 0.9936, 0.4934, 0.0005], ["Ga", 0.1589, 0.8272, 0.9998], ["Ga", 0.9909, 0.9898, 0.9982], ["Ga", 0.1575, 0.3249, 0.0017], ["Ga", 0.326, 0.6587, 0.0002], ["Ga", 0.3259, 0.1594, 0.9977], ["Ga", 0.4992, 0.4922, 0.9988], ["Ga", 0.6607, 0.8259, 0.9995], ["Ga", 0.4911, 0.9903, 0.0008], ["Ga", 0.6597, 0.3239, 0.0005], ["Ga", 0.8274, 0.6577, 0.9978], ["Ga", 0.8311, 0.1586, 0.0028], ["N", 0.1614, 0.6615, 0.0141], ["N", 0.3269, 0.9951, 0.0135], ["N", 0.1592, 0.1566, 0.0134], ["N", 0.3309, 0.4932, 0.0131], ["N", 0.4934, 0.8254, 0.014], ["N", 0.4935, 0.3245, 0.0133], ["N", 0.6632, 0.6598, 0.0133], ["N", 0.8284, 0.9895, 0.0147], ["N", 0.6594, 0.1582, 0.0145], ["N", 0.8253, 0.4918, 0.0137], ["N", 0.9921, 0.8255, 0.0133], ["N", 0.9935, 0.3287, 0.0157], ["Ga", 0.1662, 0.6664, 0.0568], ["Ga", 0.3324, 0.9999, 0.0565], ["Ga", 0.1656, 0.1645, 0.0563], ["Ga", 0.3338, 0.4994, 0.0565], ["Ga", 0.4996, 0.8325, 0.0568], ["Ga", 0.4988, 0.332, 0.0564], ["Ga", 0.6668, 0.6658, 0.0562], ["Ga", 0.8333, 0.9981, 0.0571], ["Ga", 0.6657, 0.1659, 0.0572], ["Ga", 0.8324, 0.4995, 0.0566], ["Ga", 0.9986, 0.8325, 0.0562], ["Ga", 0.9994, 0.3333, 0.0577], ["N", 0.0, 0.5, 0.071], ["N", 0.1667, 0.8333, 0.071], ["N", 0.0, 0.0, 0.071], ["N", 0.1667, 0.3333, 0.071], ["N", 0.3333, 0.6667, 0.071], ["N", 0.3333, 0.1667, 0.071], ["N", 0.5, 0.5, 0.071], ["N", 0.6667, 0.8333, 0.071], ["N", 0.5, 0.0, 0.071], ["N", 0.6667, 0.3333, 0.071], ["N", 0.8333, 0.6667, 0.071], ["N", 0.8333, 0.1667, 0.071], ["Ga", 0.0, 0.5, 0.1139], ["Ga", 0.1667, 0.8333, 0.1139], ["Ga", 0.0, 0.0, 0.1139], ["Ga", 0.1667, 0.3333, 0.1139], ["Ga", 0.3333, 0.6667, 0.1139], ["Ga", 0.3333, 0.1667, 0.1139], ["Ga", 0.5, 0.5, 0.1139], ["Ga", 0.6667, 0.8333, 0.1139], ["Ga", 0.5, 0.0, 0.1139], ["Ga", 0.6667, 0.3333, 0.1139], ["Ga", 0.8333, 0.6667, 0.1139], ["Ga", 0.8333, 0.1667, 0.1139], ["N", 0.1667, 0.6667, 0.1279], ["N", 0.3333, 1.0, 0.1279], ["N", 0.1667, 0.1667, 0.1279], ["N", 0.3333, 0.5, 0.1279], ["N", 0.5, 0.8333, 0.1279], ["N", 0.5, 0.3333, 0.1279], ["N", 0.6667, 0.6667, 0.1279], ["N", 0.8333, 1.0, 0.1279], ["N", 0.6667, 0.1667, 0.1279], ["N", 0.8333, 0.5, 0.1279], ["N", 0.0, 0.8333, 0.1279], ["N", 1.0, 0.3333, 0.1279], ["Ga", 0.1667, 0.6667, 0.1708], ["Ga", 0.3333, 1.0, 0.1708], ["Ga", 0.1667, 0.1667, 0.1708], ["Ga", 0.3333, 0.5, 0.1708], ["Ga", 0.5, 0.8333, 0.1708], ["Ga", 0.5, 0.3333, 0.1708], ["Ga", 0.6667, 0.6667, 0.1708], ["Ga", 0.8333, 1.0, 0.1708], ["Ga", 0.6667, 0.1667, 0.1708], ["Ga", 0.8333, 0.5, 0.1708], ["Ga", 0.0, 0.8333, 0.1708], ["Ga", 1.0, 0.3333, 0.1708], ["N", 0.0, 0.5, 0.1848], ["N", 0.1667, 0.8333, 0.1848], ["N", 0.0, 0.0, 0.1848], ["N", 0.1667, 0.3333, 0.1848], ["N", 0.3333, 0.6667, 0.1848], ["N", 0.3333, 0.1667, 0.1848], ["N", 0.5, 0.5, 0.1848], ["N", 0.6667, 0.8333, 0.1848], ["N", 0.5, 0.0, 0.1848], ["N", 0.6667, 0.3333, 0.1848], ["N", 0.8333, 0.6667, 0.1848], ["N", 0.8333, 0.1667, 0.1848], ["Ga", 0.0, 0.5, 0.2277], ["Ga", 0.1667, 0.8333, 0.2277], ["Ga", 0.0, 0.0, 0.2277], ["Ga", 0.1667, 0.3333, 0.2277], ["Ga", 0.3333, 0.6667, 0.2277], ["Ga", 0.3333, 0.1667, 0.2277], ["Ga", 0.5, 0.5, 0.2277], ["Ga", 0.6667, 0.8333, 0.2277], ["Ga", 0.5, 0.0, 0.2277], ["Ga", 0.6667, 0.3333, 0.2277], ["Ga", 0.8333, 0.6667, 0.2277], ["Ga", 0.8333, 0.1667, 0.2277], ["N", 0.1667, 0.6667, 0.2417], ["N", 0.3333, 1.0, 0.2417], ["N", 0.1667, 0.1667, 0.2417], ["N", 0.3333, 0.5, 0.2417], ["N", 0.5, 0.8333, 0.2417], ["N", 0.5, 0.3333, 0.2417], ["N", 0.6667, 0.6667, 0.2417], ["N", 0.8333, 1.0, 0.2417], ["N", 0.6667, 0.1667, 0.2417], ["N", 0.8333, 0.5, 0.2417], ["N", 0.0, 0.8333, 0.2417], ["N", 1.0, 0.3333, 0.2417], ["H", 0.3333, 1.0, 0.2641], ["H", 0.1667, 0.1667, 0.2641], ["H", 0.3333, 0.5, 0.2641], ["H", 0.5, 0.8333, 0.2641], ["H", 0.6667, 0.6667, 0.2641], ["H", 0.6667, 0.1667, 0.2641], ["H", 0.8333, 0.5, 0.2641], ["H", 0.0, 0.8333, 0.2641], ["H", 1.0, 0.3333, 0.2641], ["O", 0.7999, 0.1278, 0.9637], ["Dy", 0.4844, 0.6365, 0.9338], ["Dy", 0.311, 0.8292, 0.9332], ["O", 0.2222, 0.7156, 0.7493], ["Dy", 0.8251, 0.4669, 0.9316], ["O", 0.6475, 0.042, 0.8578], ["O", 0.8371, 0.6415, 0.9575], ["Dy", 0.9393, 0.8281, 0.8058], ["O", 0.1441, 0.3226, 0.6517], ["O", 0.9915, 0.9983, 0.6526], ["O", 0.4007, 0.3426, 0.7728], ["O", 0.0817, 0.9896, 0.7724], ["Al", 0.588, 0.0963, 0.8886], ["O", 0.4238, 0.9567, 0.8941], ["Dy", 0.4556, 0.7965, 0.8685], ["O", 0.4835, 0.6273, 0.7143], ["O", 0.5856, 0.2507, 0.8969], ["Dy", 0.3131, 0.4532, 0.8698], ["Dy", 0.005, 0.0361, 0.8661], ["O", 0.4733, 0.6409, 0.8429], ["O", 0.8491, 0.6082, 0.8946], ["O", 0.1208, 0.3084, 0.9627], ["Dy", 0.5902, 0.3428, 0.8548], ["Dy", 0.9874, 0.8016, 0.9284], ["O", 0.1693, 0.4824, 0.7099], ["O", 0.108, 0.4375, 0.8531], ["Dy", 0.371, 0.1318, 0.6853], ["Dy", 0.7317, 0.9802, 0.8191], ["O", 0.6671, 0.3123, 0.6575], ["O", 0.183, 0.9946, 0.7093], ["O", 0.7173, 0.5443, 0.7142], ["Dy", 0.1374, 0.4649, 0.9332], ["O", 0.9346, 0.1565, 0.8325], ["O", 0.2856, 0.3425, 0.8258], ["O", 0.8528, 0.3496, 0.71], ["O", 0.5364, 0.9016, 0.7907], ["Dy", 0.1502, 0.8661, 0.7469], ["O", 0.3824, 0.6083, 0.7772], ["O", 0.199, 0.0912, 0.8922], ["O", 0.3392, 0.6348, 0.6549], ["O", 0.0178, 0.5077, 0.6568], ["Al", 0.6591, 0.1385, 0.9502], ["O", 0.2939, 0.3874, 0.9161], ["O", 0.6518, 0.2938, 0.9579], ["O", 0.4202, 0.1534, 0.8363], ["O", 0.0911, 0.2737, 0.7609], ["O", 0.7973, 0.9316, 0.7764], ["Dy", 0.4942, 0.5256, 0.8048], ["Dy", 0.4673, 0.3224, 0.927], ["O", 0.8274, 0.1565, 0.6527], ["Dy", 0.0029, 0.3199, 0.6831], ["O", 0.9813, 0.164, 0.9004], ["Dy", 0.0484, 0.6138, 0.8672], ["Dy", 0.2675, 0.9732, 0.8645], ["Dy", 0.8264, 0.4926, 0.6796], ["O", 0.6431, 0.8097, 0.9594], ["O", 0.6113, 0.7831, 0.8989], ["Dy", 0.2156, 0.6839, 0.6823], ["Dy", 0.0195, 0.8495, 0.6803], ["O", 0.4949, 0.9956, 0.9591], ["Dy", 0.8332, 0.4814, 0.8047], ["Al", 0.7996, 0.6748, 0.7419], ["O", 0.0271, 0.6757, 0.7065], ["Dy", 0.5505, 0.0811, 0.7632], ["O", 0.6723, 0.531, 0.827], ["Dy", 0.2991, 0.4368, 0.7429], ["Dy", 0.9588, 0.0541, 0.7452], ["O", 0.9916, 0.4923, 0.9604], ["Dy", 0.0917, 0.3424, 0.8091], ["Dy", 0.788, 0.9667, 0.9285], ["O", 0.7122, 0.1202, 0.9142], ["O", 0.1183, 0.9874, 0.8321], ["Dy", 0.5815, 0.7867, 0.7525], ["O", 0.1796, 0.8342, 0.6553], ["O", 0.9736, 0.6768, 0.8285], ["O", 0.1583, 0.8356, 0.9596], ["O", 0.276, 0.7833, 0.8417], ["O", 0.5269, 0.467, 0.8846], ["O", 0.6098, 0.9761, 0.7294], ["Dy", 0.3083, 0.7545, 0.7949], ["O", 0.8985, 0.0972, 0.7008], ["O", 0.5285, 0.1755, 0.7197], ["Dy", 0.14, 0.1655, 0.9333], ["O", 0.8493, 0.8234, 0.7188], ["O", 0.6698, 0.3093, 0.7741], ["O", 0.6552, 0.6269, 0.7655], ["O", 0.799, 0.3639, 0.8446], ["Dy", 0.5598, 0.3701, 0.7411], ["Dy", 0.6635, 0.1229, 0.6918], ["O", 0.5423, 0.5321, 0.6523], ["O", 0.9732, 0.976, 0.9564], ["O", 0.6996, 0.8685, 0.6568], ["O", 0.372, 0.3254, 0.7109], ["O", 0.0269, 0.4818, 0.7888], ["O", 0.5212, 0.4883, 0.9582], ["O", 0.3373, 0.2357, 0.6509], ["O", 0.1434, 0.7918, 0.8981], ["O", 0.8855, 0.8764, 0.898], ["O", 0.4854, 0.0204, 0.6608], ["Al", 0.857, 0.0216, 0.6657], ["O", 0.3319, 0.9829, 0.7768], ["Dy", 0.3438, 0.4316, 0.6729], ["Dy", 0.7164, 0.6827, 0.8727], ["Dy", 0.8927, 0.2648, 0.8721], ["O", 0.9707, 0.4409, 0.9024], ["O", 0.3165, 0.6532, 0.9587], ["O", 0.3121, 0.6391, 0.9001], ["Dy", 0.2803, 0.1431, 0.801], ["Dy", 0.0225, 0.5201, 0.7423], ["O", 0.9304, 0.6759, 0.7645], ["Dy", 0.6576, 0.6874, 0.6845], ["O", 0.8369, 0.678, 0.6563], ["O", 0.8109, 0.857, 0.8388], ["O", 0.3185, 0.1709, 0.9571]]}, "structure_after_r2scan": {"lattice_angstrom": [[9.567, 5.524, 0.0], [-9.567, 5.524, 0.0], [0.0, 0.0, 45.624]], "sites_fractional": [["Ga", 0.0075, 0.5059, 0.6158], ["Ga", 0.1741, 0.8379, 0.6149], ["Ga", 0.0051, 0.0043, 0.6124], ["Ga", 0.165, 0.3326, 0.6125], ["Ga", 0.3396, 0.6648, 0.6159], ["Ga", 0.3367, 0.181, 0.6139], ["Ga", 0.5122, 0.5069, 0.6131], ["Ga", 0.6711, 0.8419, 0.6157], ["Ga", 0.4989, 0.0067, 0.6204], ["Ga", 0.6661, 0.3314, 0.6177], ["Ga", 0.8364, 0.6727, 0.6155], ["Ga", 0.8329, 0.1724, 0.6124], ["N", 0.1739, 0.6702, 0.6014], ["N", 0.3375, 0.0093, 0.6024], ["N", 0.1672, 0.1689, 0.5988], ["N", 0.3387, 0.4994, 0.6005], ["N", 0.5023, 0.8402, 0.6035], ["N", 0.5097, 0.3401, 0.6001], ["N", 0.6748, 0.6785, 0.6005], ["N", 0.8364, 0.0052, 0.6003], ["N", 0.6629, 0.1662, 0.6016], ["N", 0.836, 0.5028, 0.6031], ["N", 0.005, 0.8355, 0.6011], ["N", 0.0001, 0.3388, 0.6], ["Ga", 0.1676, 0.6668, 0.5585], ["Ga", 0.3349, 0.0015, 0.559], ["Ga", 0.167, 0.1669, 0.557], ["Ga", 0.3343, 0.5003, 0.5579], ["Ga", 0.5003, 0.8353, 0.5594], ["Ga", 0.5019, 0.3342, 0.5579], ["Ga", 0.6682, 0.6688, 0.5579], ["Ga", 0.8332, 0.0002, 0.5577], ["Ga", 0.6645, 0.1661, 0.5587], ["Ga", 0.8331, 0.4996, 0.5593], ["Ga", 0.0007, 0.833, 0.5581], ["Ga", 0.9999, 0.3344, 0.5575], ["N", 0.0, 0.5, 0.544], ["N", 0.1667, 0.8333, 0.544], ["N", 0.0, 0.0, 0.544], ["N", 0.1667, 0.3333, 0.544], ["N", 0.3333, 0.6667, 0.544], ["N", 0.3333, 0.1667, 0.544], ["N", 0.5, 0.5, 0.544], ["N", 0.6667, 0.8333, 0.544], ["N", 0.5, 0.0, 0.544], ["N", 0.6667, 0.3333, 0.544], ["N", 0.8333, 0.6667, 0.544], ["N", 0.8333, 0.1667, 0.544], ["Ga", 0.0, 0.5, 0.5011], ["Ga", 0.1667, 0.8333, 0.5011], ["Ga", 0.0, 0.0, 0.5011], ["Ga", 0.1667, 0.3333, 0.5011], ["Ga", 0.3333, 0.6667, 0.5011], ["Ga", 0.3333, 0.1667, 0.5011], ["Ga", 0.5, 0.5, 0.5011], ["Ga", 0.6667, 0.8333, 0.5011], ["Ga", 0.5, 0.0, 0.5011], ["Ga", 0.6667, 0.3333, 0.5011], ["Ga", 0.8333, 0.6667, 0.5011], ["Ga", 0.8333, 0.1667, 0.5011], ["N", 0.1667, 0.6667, 0.4871], ["N", 0.3333, 1.0, 0.4871], ["N", 0.1667, 0.1667, 0.4871], ["N", 0.3333, 0.5, 0.4871], ["N", 0.5, 0.8333, 0.4871], ["N", 0.5, 0.3333, 0.4871], ["N", 0.6667, 0.6667, 0.4871], ["N", 0.8333, 1.0, 0.4871], ["N", 0.6667, 0.1667, 0.4871], ["N", 0.8333, 0.5, 0.4871], ["N", 0.0, 0.8333, 0.4871], ["N", 1.0, 0.3333, 0.4871], ["Ga", 0.1667, 0.6667, 0.4442], ["Ga", 0.3333, 1.0, 0.4442], ["Ga", 0.1667, 0.1667, 0.4442], ["Ga", 0.3333, 0.5, 0.4442], ["Ga", 0.5, 0.8333, 0.4442], ["Ga", 0.5, 0.3333, 0.4442], ["Ga", 0.6667, 0.6667, 0.4442], ["Ga", 0.8333, 1.0, 0.4442], ["Ga", 0.6667, 0.1667, 0.4442], ["Ga", 0.8333, 0.5, 0.4442], ["Ga", 0.0, 0.8333, 0.4442], ["Ga", 1.0, 0.3333, 0.4442], ["N", 0.0, 0.5, 0.4302], ["N", 0.1667, 0.8333, 0.4302], ["N", 0.0, 0.0, 0.4302], ["N", 0.1667, 0.3333, 0.4302], ["N", 0.3333, 0.6667, 0.4302], ["N", 0.3333, 0.1667, 0.4302], ["N", 0.5, 0.5, 0.4302], ["N", 0.6667, 0.8333, 0.4302], ["N", 0.5, 0.0, 0.4302], ["N", 0.6667, 0.3333, 0.4302], ["N", 0.8333, 0.6667, 0.4302], ["N", 0.8333, 0.1667, 0.4302], ["Ga", 0.0, 0.5, 0.3873], ["Ga", 0.1667, 0.8333, 0.3873], ["Ga", 0.0, 0.0, 0.3873], ["Ga", 0.1667, 0.3333, 0.3873], ["Ga", 0.3333, 0.6667, 0.3873], ["Ga", 0.3333, 0.1667, 0.3873], ["Ga", 0.5, 0.5, 0.3873], ["Ga", 0.6667, 0.8333, 0.3873], ["Ga", 0.5, 0.0, 0.3873], ["Ga", 0.6667, 0.3333, 0.3873], ["Ga", 0.8333, 0.6667, 0.3873], ["Ga", 0.8333, 0.1667, 0.3873], ["N", 0.1667, 0.6667, 0.3732], ["N", 0.3333, 1.0, 0.3732], ["N", 0.1667, 0.1667, 0.3732], ["N", 0.3333, 0.5, 0.3732], ["N", 0.5, 0.8333, 0.3732], ["N", 0.5, 0.3333, 0.3732], ["N", 0.6667, 0.6667, 0.3732], ["N", 0.8333, 1.0, 0.3732], ["N", 0.6667, 0.1667, 0.3732], ["N", 0.8333, 0.5, 0.3732], ["N", 0.0, 0.8333, 0.3732], ["N", 1.0, 0.3333, 0.3732], ["H", 0.3333, 1.0, 0.3509], ["H", 0.1667, 0.1667, 0.3509], ["H", 0.3333, 0.5, 0.3509], ["H", 0.5, 0.8333, 0.3509], ["H", 0.6667, 0.6667, 0.3509], ["H", 0.6667, 0.1667, 0.3509], ["H", 0.8333, 0.5, 0.3509], ["H", 0.0, 0.8333, 0.3509], ["H", 1.0, 0.3333, 0.3509], ["Ga", 0.9969, 0.4969, 0.0004], ["Ga", 0.1622, 0.831, 0.9997], ["Ga", 0.9929, 0.9927, 0.9984], ["Ga", 0.1604, 0.3285, 0.0016], ["Ga", 0.3289, 0.6621, 0.0001], ["Ga", 0.3288, 0.1632, 0.9981], ["Ga", 0.5021, 0.496, 0.9992], ["Ga", 0.6631, 0.8291, 0.9996], ["Ga", 0.4941, 0.9941, 0.0011], ["Ga", 0.6627, 0.3277, 0.0008], ["Ga", 0.831, 0.6617, 0.9976], ["Ga", 0.8339, 0.162, 0.0029], ["N", 0.1644, 0.6649, 0.014], ["N", 0.3297, 0.9984, 0.0136], ["N", 0.1612, 0.1596, 0.0134], ["N", 0.3335, 0.4966, 0.0132], ["N", 0.4958, 0.8286, 0.014], ["N", 0.4964, 0.3279, 0.0135], ["N", 0.6666, 0.6634, 0.0134], ["N", 0.8305, 0.9926, 0.0147], ["N", 0.6623, 0.1618, 0.0147], ["N", 0.8286, 0.4954, 0.0137], ["N", 0.9952, 0.8287, 0.0133], ["N", 0.9963, 0.3319, 0.0157], ["Ga", 0.1665, 0.6668, 0.0567], ["Ga", 0.3326, 0.0002, 0.0565], ["Ga", 0.1657, 0.1648, 0.0563], ["Ga", 0.334, 0.4998, 0.0565], ["Ga", 0.4998, 0.8327, 0.0568], ["Ga", 0.4991, 0.3324, 0.0565], ["Ga", 0.6673, 0.6663, 0.0562], ["Ga", 0.8334, 0.9983, 0.057], ["Ga", 0.6659, 0.1662, 0.0572], ["Ga", 0.8327, 0.4999, 0.0565], ["Ga", 0.9989, 0.8327, 0.0562], ["Ga", 0.9997, 0.3337, 0.0576], ["N", 0.0, 0.5, 0.071], ["N", 0.1667, 0.8333, 0.071], ["N", 0.0, 0.0, 0.071], ["N", 0.1667, 0.3333, 0.071], ["N", 0.3333, 0.6667, 0.071], ["N", 0.3333, 0.1667, 0.071], ["N", 0.5, 0.5, 0.071], ["N", 0.6667, 0.8333, 0.071], ["N", 0.5, 0.0, 0.071], ["N", 0.6667, 0.3333, 0.071], ["N", 0.8333, 0.6667, 0.071], ["N", 0.8333, 0.1667, 0.071], ["Ga", 0.0, 0.5, 0.1139], ["Ga", 0.1667, 0.8333, 0.1139], ["Ga", 0.0, 0.0, 0.1139], ["Ga", 0.1667, 0.3333, 0.1139], ["Ga", 0.3333, 0.6667, 0.1139], ["Ga", 0.3333, 0.1667, 0.1139], ["Ga", 0.5, 0.5, 0.1139], ["Ga", 0.6667, 0.8333, 0.1139], ["Ga", 0.5, 0.0, 0.1139], ["Ga", 0.6667, 0.3333, 0.1139], ["Ga", 0.8333, 0.6667, 0.1139], ["Ga", 0.8333, 0.1667, 0.1139], ["N", 0.1667, 0.6667, 0.1279], ["N", 0.3333, 1.0, 0.1279], ["N", 0.1667, 0.1667, 0.1279], ["N", 0.3333, 0.5, 0.1279], ["N", 0.5, 0.8333, 0.1279], ["N", 0.5, 0.3333, 0.1279], ["N", 0.6667, 0.6667, 0.1279], ["N", 0.8333, 1.0, 0.1279], ["N", 0.6667, 0.1667, 0.1279], ["N", 0.8333, 0.5, 0.1279], ["N", 0.0, 0.8333, 0.1279], ["N", 1.0, 0.3333, 0.1279], ["Ga", 0.1667, 0.6667, 0.1708], ["Ga", 0.3333, 1.0, 0.1708], ["Ga", 0.1667, 0.1667, 0.1708], ["Ga", 0.3333, 0.5, 0.1708], ["Ga", 0.5, 0.8333, 0.1708], ["Ga", 0.5, 0.3333, 0.1708], ["Ga", 0.6667, 0.6667, 0.1708], ["Ga", 0.8333, 1.0, 0.1708], ["Ga", 0.6667, 0.1667, 0.1708], ["Ga", 0.8333, 0.5, 0.1708], ["Ga", 0.0, 0.8333, 0.1708], ["Ga", 1.0, 0.3333, 0.1708], ["N", 0.0, 0.5, 0.1848], ["N", 0.1667, 0.8333, 0.1848], ["N", 0.0, 0.0, 0.1848], ["N", 0.1667, 0.3333, 0.1848], ["N", 0.3333, 0.6667, 0.1848], ["N", 0.3333, 0.1667, 0.1848], ["N", 0.5, 0.5, 0.1848], ["N", 0.6667, 0.8333, 0.1848], ["N", 0.5, 0.0, 0.1848], ["N", 0.6667, 0.3333, 0.1848], ["N", 0.8333, 0.6667, 0.1848], ["N", 0.8333, 0.1667, 0.1848], ["Ga", 0.0, 0.5, 0.2277], ["Ga", 0.1667, 0.8333, 0.2277], ["Ga", 0.0, 0.0, 0.2277], ["Ga", 0.1667, 0.3333, 0.2277], ["Ga", 0.3333, 0.6667, 0.2277], ["Ga", 0.3333, 0.1667, 0.2277], ["Ga", 0.5, 0.5, 0.2277], ["Ga", 0.6667, 0.8333, 0.2277], ["Ga", 0.5, 0.0, 0.2277], ["Ga", 0.6667, 0.3333, 0.2277], ["Ga", 0.8333, 0.6667, 0.2277], ["Ga", 0.8333, 0.1667, 0.2277], ["N", 0.1667, 0.6667, 0.2417], ["N", 0.3333, 1.0, 0.2417], ["N", 0.1667, 0.1667, 0.2417], ["N", 0.3333, 0.5, 0.2417], ["N", 0.5, 0.8333, 0.2417], ["N", 0.5, 0.3333, 0.2417], ["N", 0.6667, 0.6667, 0.2417], ["N", 0.8333, 1.0, 0.2417], ["N", 0.6667, 0.1667, 0.2417], ["N", 0.8333, 0.5, 0.2417], ["N", 0.0, 0.8333, 0.2417], ["N", 1.0, 0.3333, 0.2417], ["H", 0.3333, 1.0, 0.2641], ["H", 0.1667, 0.1667, 0.2641], ["H", 0.3333, 0.5, 0.2641], ["H", 0.5, 0.8333, 0.2641], ["H", 0.6667, 0.6667, 0.2641], ["H", 0.6667, 0.1667, 0.2641], ["H", 0.8333, 0.5, 0.2641], ["H", 0.0, 0.8333, 0.2641], ["H", 1.0, 0.3333, 0.2641], ["O", 0.8038, 0.1333, 0.9639], ["Dy", 0.4904, 0.6421, 0.9333], ["Dy", 0.3167, 0.8348, 0.933], ["O", 0.2261, 0.7211, 0.7497], ["Dy", 0.8291, 0.4726, 0.9316], ["O", 0.6581, 0.0602, 0.858], ["O", 0.8449, 0.6488, 0.9574], ["Dy", 0.9443, 0.8413, 0.8057], ["O", 0.1461, 0.3262, 0.652], ["O", 0.9951, 0.0034, 0.6532], ["O", 0.4077, 0.353, 0.7733], ["O", 0.0902, 0.0006, 0.7725], ["Al", 0.5927, 0.1065, 0.8889], ["O", 0.4288, 0.9654, 0.894], ["Dy", 0.4619, 0.8042, 0.8686], ["O", 0.4907, 0.6362, 0.7158], ["O", 0.5979, 0.2643, 0.8979], ["Dy", 0.3204, 0.4616, 0.8701], ["Dy", 0.0105, 0.0451, 0.8665], ["O", 0.4799, 0.6475, 0.8436], ["O", 0.8558, 0.6176, 0.8949], ["O", 0.1265, 0.3153, 0.9627], ["Dy", 0.5985, 0.3541, 0.8556], ["Dy", 0.9948, 0.8092, 0.9277], ["O", 0.1733, 0.4882, 0.7103], ["O", 0.1139, 0.4443, 0.8542], ["Dy", 0.3803, 0.1389, 0.6856], ["Dy", 0.7393, 0.993, 0.8195], ["O", 0.6676, 0.3167, 0.6582], ["O", 0.1936, 0.998, 0.709], ["O", 0.724, 0.553, 0.7148], ["Dy", 0.143, 0.4701, 0.9326], ["O", 0.9415, 0.1683, 0.8327], ["O", 0.2929, 0.3517, 0.8262], ["O", 0.8558, 0.3554, 0.7105], ["O", 0.5434, 0.9109, 0.7911], ["Dy", 0.1561, 0.8738, 0.7472], ["O", 0.3923, 0.6202, 0.7777], ["O", 0.1962, 0.0837, 0.8933], ["O", 0.3411, 0.6373, 0.6556], ["O", 0.0202, 0.5114, 0.6573], ["Al", 0.6627, 0.1441, 0.9504], ["O", 0.2994, 0.3899, 0.9163], ["O", 0.6567, 0.2999, 0.9586], ["O", 0.4242, 0.1635, 0.8378], ["O", 0.0986, 0.2849, 0.7617], ["O", 0.8067, 0.944, 0.7773], ["Dy", 0.5006, 0.5343, 0.8052], ["Dy", 0.472, 0.33, 0.9275], ["O", 0.8301, 0.1614, 0.6533], ["Dy", 0.0059, 0.3253, 0.6836], ["O", 0.9869, 0.1731, 0.9008], ["Dy", 0.0454, 0.6154, 0.867], ["Dy", 0.2683, 0.9729, 0.8639], ["Dy", 0.8297, 0.4978, 0.6798], ["O", 0.6467, 0.8147, 0.9595], ["O", 0.6182, 0.7926, 0.899], ["Dy", 0.2173, 0.6874, 0.6827], ["Dy", 0.0242, 0.8546, 0.6807], ["O", 0.4987, 0.0008, 0.9595], ["Dy", 0.8398, 0.4963, 0.8049], ["Al", 0.8073, 0.6836, 0.7423], ["O", 0.0287, 0.6793, 0.7071], ["Dy", 0.5567, 0.0912, 0.7637], ["O", 0.6787, 0.5426, 0.8282], ["Dy", 0.3077, 0.4487, 0.7433], ["Dy", 0.9658, 0.0647, 0.7458], ["O", 0.9976, 0.4979, 0.9603], ["Dy", 0.0991, 0.3535, 0.8098], ["Dy", 0.7918, 0.9727, 0.9285], ["O", 0.7144, 0.1241, 0.9146], ["O", 0.1237, 0.9982, 0.832], ["Dy", 0.5907, 0.797, 0.7535], ["O", 0.1796, 0.834, 0.6555], ["O", 0.9787, 0.6922, 0.8289], ["O", 0.1648, 0.842, 0.9595], ["O", 0.2825, 0.7895, 0.8418], ["O", 0.535, 0.478, 0.8858], ["O", 0.6201, 0.9875, 0.7307], ["Dy", 0.3163, 0.7652, 0.7949], ["O", 0.9017, 0.1031, 0.7013], ["O", 0.5358, 0.1839, 0.7206], ["Dy", 0.1437, 0.1696, 0.9336], ["O", 0.858, 0.8332, 0.7198], ["O", 0.6733, 0.3182, 0.7753], ["O", 0.6658, 0.6385, 0.7666], ["O", 0.8141, 0.388, 0.8459], ["Dy", 0.5657, 0.3787, 0.7414], ["Dy", 0.6696, 0.1291, 0.6924], ["O", 0.5441, 0.5372, 0.6529], ["O", 0.9759, 0.9805, 0.9567], ["O", 0.7036, 0.8731, 0.6574], ["O", 0.3779, 0.333, 0.7117], ["O", 0.0316, 0.4918, 0.7898], ["O", 0.5249, 0.4942, 0.9587], ["O", 0.34, 0.2409, 0.6515], ["O", 0.149, 0.7921, 0.8982], ["O", 0.8905, 0.8845, 0.898], ["O", 0.4894, 0.0254, 0.6615], ["Al", 0.8608, 0.027, 0.6662], ["O", 0.338, 0.9897, 0.7777], ["Dy", 0.3453, 0.4341, 0.6731], ["Dy", 0.7233, 0.6925, 0.8726], ["Dy", 0.8973, 0.2727, 0.8723], ["O", 0.9743, 0.4471, 0.9028], ["O", 0.3221, 0.6579, 0.9586], ["O", 0.323, 0.6455, 0.9001], ["Dy", 0.2875, 0.1532, 0.8015], ["Dy", 0.0269, 0.5259, 0.7428], ["O", 0.9381, 0.6847, 0.7649], ["Dy", 0.6609, 0.6921, 0.6851], ["O", 0.8399, 0.6825, 0.6567], ["O", 0.8167, 0.8697, 0.8392], ["O", 0.323, 0.1775, 0.9577]]}, "definitions": "The barrier for holes is the channel's valence edge less the insulator's, and that for electrons is the insulator's conduction edge less the channel's. By our own rule, the glass's valence edge passes over one filled level for every 20 anions, which in oxides usually puts it 0.2 to 0.7 eV under the highest, and with nitrogen can put it further. Its conduction edge passes over up to as many empty levels that are spread over fewer than ten atoms.", "run_times": ["r²SCAN and HSE06 on the channel's crystal in our DFT code (4 atoms): 11 s on 16 vCPUs (Intel Xeon).", "melt, quench and vibrations of the glass with PET-MAD, 6 runs (100 atoms): 1,409 to 1,731 s each on 4 vCPUs (AMD EPYC).", "r²SCAN relaxation of the glass in our DFT code, 6 runs (100 atoms): 188 to 590 s each on 16 vCPUs (Intel Xeon).", "levels of the glass in our DFT code, once with HSE06 and twice with dielectric-dependent PBE0, 6 runs (100 atoms): 332 to 655 s each on 16 vCPUs (Intel Xeon).", "melt and quench of the insulator on the channel with PET-MAD, 10 runs (282 atoms): 509 to 1,681 s each on 16 vCPUs (AMD EPYC, Intel Xeon).", "r²SCAN relaxation of the stack in our DFT code, 10 runs (372 atoms): 455 to 1,634 s each on 16 vCPUs (Intel Xeon)."]}